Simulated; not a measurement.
{"formula": "Ca3Al3NbSi2O14", "space_group": "P321", "property": "Seebeck coefficient against doping and temperature", "of": {"carriers": "electrons"}, "method": {"name": "Boltzmann equation at a constant relaxation time, on HSE06's bands with spin–orbit coupling, as our own script fitted them to its levels and r²SCAN's", "program": "The DFT code and BoltzTraP2 26.3.1"}, "notes": ["BoltzTraP2 interpolated the bands from 65 k-points that symmetry leaves distinct, and misses further points near the edges by about 3 meV.", "Each mass is that of one parabolic band with as many electrons and the same conductivity or Seebeck coefficient.", "While one sign of carrier conducts, the coefficient depends on how the relaxation time changes with energy, and not on its length. The second set of values has scattering in proportion to the density of states, which in doped crystals missed measurements by more, nearly always falling short, and sometimes had the wrong sign.", "Doping only moves the Fermi level in the static crystal's bands, which is crude at 10²¹ per cm³. Phonon drag and polarons are left out, and whether the crystal can be so doped or so heated isn't calculated.", "The remaining notes are on the crystal's structure and ground state.", "In a wide-gap oxide of Ti, V, Nb, Ta, Mo or W, the gap in r²SCAN is typically 0 to 15% below the measured edge of absorption, by our tests."], "caution": "Some of these results are doubtful; see the notes after them.", "structure": {"cell": {"a": 8.011, "c": 4.911}, "sites": [["Ca", "3e", 0.4232, 0, 0], ["Al", "3f", 0.7435, 0, 0.5], ["Nb", "1a", 0, 0, 0], ["Si", "2d", "1/3", "2/3", 0.4558], ["O", "2d", "1/3", "2/3", 0.7812], ["O", "6g", 0.0905, 0.2269, 0.7579], ["O", "6g", 0.155, 0.6835, 0.3197]], "relaxed_in": "r²SCAN", "starting_structure": "a calculated one from the Materials Cloud three-dimensional crystals database, as copied in the data set Massive Atomic Diversity"}, "values": {"net_doping_per_cm3": [1e+18, 1e+19, 1e+20, 1e+21], "seebeck_coefficient_microvolt_per_K": {"300 K": [-720, -522, -324, -131], "600 K": [-773, -575, -376, -176], "900 K": [-796, -598, -399, -198]}, "seebeck_coefficient_with_scattering_by_density_of_states_microvolt_per_K": {"300 K": [-696, -497, -300, -101], "600 K": [-747, -549, -350, -150], "900 K": [-776, -578, -379, -179]}, "seebeck_coefficient_by_axis_microvolt_per_K": {"a": {"300 K": [-650, -452, -255, -84], "600 K": [-744, -546, -348, -163], "900 K": [-793, -594, -397, -204]}, "c": {"300 K": [-722, -524, -326, -132], "600 K": [-774, -575, -377, -177], "900 K": [-796, -598, -399, -198]}}, "conductivity_over_relaxation_time_1e18_per_ohm_m_s": {"300 K": [0.0081, 0.08, 0.8, 7.2], "600 K": [0.0059, 0.059, 0.58, 5.3], "900 K": [0.0043, 0.043, 0.42, 3.9]}, "conductivity_over_relaxation_time_by_axis_1e18_per_ohm_m_s": {"a": {"300 K": [0.00034, 0.0033, 0.031, 0.17], "600 K": [0.00016, 0.0016, 0.016, 0.13], "900 K": [0.00011, 0.0011, 0.011, 0.095]}, "c": {"300 K": [0.023, 0.23, 2.3, 21], "600 K": [0.017, 0.17, 1.7, 16], "900 K": [0.013, 0.13, 1.2, 11]}}, "fermi_level_above_the_conduction_band_bottom_eV": {"300 K": [-0.16, -0.1, -0.04, 0.04], "600 K": [-0.37, -0.25, -0.13, 0.0], "900 K": [-0.6, -0.42, -0.24, -0.06]}, "conductivity_mass_in_electron_masses": {"300 K": [3.5, 3.5, 3.5, 3.9], "600 K": [4.8, 4.8, 4.8, 5.3], "900 K": [6.6, 6.6, 6.7, 7.3]}, "seebeck_mass_in_electron_masses": {"300 K": [5.8, 5.8, 5.7, 5.1], "600 K": [4.4, 4.4, 4.3, 3.9], "900 K": [3.5, 3.5, 3.4, 3.1]}, "highest_power_factor_over_relaxation_time_1e10_W_per_m_K2_s": {"300 K": 13, "600 K": 17, "900 K": 15}, "doping_at_that_power_factor_per_cm3": {"300 K": 6e+20, "600 K": 9e+20, "900 K": 1e+21}, "seebeck_coefficient_at_that_power_factor_microvolt_per_K": {"300 K": -177, "600 K": -190, "900 K": -198}, "gap_of_these_bands_eV": 5.59}, "ground_state": {"method": "r²SCAN", "program": "dft", "energy_above_hull_meV_per_atom": 17, "magnetic_order": "none"}, "notes_on_the_results": {"notes": ["The bands are r²SCAN's, corrected by a fit to HSE06's own levels at 36 k-points. Near the edges the fit misses a point that is left out of it by about 2 meV, on average.", "The bands have a gap of 5.59 eV, against a gap of 4.48 eV in r²SCAN with spin–orbit coupling.", "Within 0.3 eV of their bottom, the conduction bands have minima at Γ (one valley), at H (one valley, 0.08 eV higher) and at H (one valley, 0.16 eV higher). Valleys with a barrier of under 15 meV between them count as one.", "The values without an axis are for grains of all orientations side by side. It can conduct under 5% as well in the plane of a and b as it does at best, so the coefficient there is of little use.", "The highest power factor is sought among the dopings of 10¹⁷ to 10²¹ per cm³ that give the coefficient the carriers' own sign, and leave the Fermi level within 0.5 eV of the gap. At 900 K it is still rising at one of those limits."], "on_the_method": {"known_error": "In our only tests with gaps over 1 eV in r²SCAN, on three oxides and TiCoSb, whose gaps reach 2.2 eV, it fell short of all 14 measured coefficients, typically by a third."}}, "run_times": {"this_property": ["r²SCAN+SOC single point with band energies, 4 runs (23 atoms, 36 k-points): from 25 s (bands at 14 k-points) to 65 s (bands at 68 k-points) on 16 vCPUs (AMD EPYC), summing to 2.8 min.", "Gaussian-process model of a hybrid's correction to the bands, 3 runs: 1 to 2 s each on 4 vCPUs (Intel Xeon), summing to 4 s.", "HSE06+SOC single point with band energies, 2 runs (23 atoms, 16 k-points, light settings): 6.9 min (bands at 12 k-points) and 8.2 min (bands at 18 k-points) on 16 vCPUs (AMD EPYC).", "BoltzTraP2, band interpolation and Boltzmann transport (23 atoms, 32 bands, 65 irreducible k-points): 7 s on 4 vCPUs (Intel Xeon).", "BoltzTraP2, band interpolation and search for valleys (23 atoms, 32 bands, 65 irreducible k-points): 2 s on 4 vCPUs (Intel Xeon).", "Together these used 4.8 vCPU-hours."]}}